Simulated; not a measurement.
{"formula": "Ce3Mn2P2N3", "space_group": "I4/mmm", "property": "magnetic ground state among collinear orders", "method": {"name": "r²SCAN", "program": "dft", "known_error": "On compounds of Ce, Yb and the actinides in our tests, it told rightly whether a magnet has a net moment or is an antiferromagnet in 29 of 41, and gave moments to 30 of 43 that have no magnetic order. Its competing phases and elements may have used any of our builds. Put on one zero, their energies agreed within 0.13 meV per atom in nine of ten, but about one magnetic run in fifty ended in another state."}, "notes": ["The moments are spins alone, and a site's is that within a sphere whose radius is about 0.4 of its atom's shortest bond.", "A label such as Ce1 counts that element's sites, in the structure's order.", "Moments that are too large can reverse the polarisation's sign, as they do in iron.", "r²SCAN leaves the 4f electron of trivalent Ce at the Fermi level, which can make an insulator a metal. A partly filled 4f shell has several states in r²SCAN, and a calculation can end in one that is up to 0.1 eV per atom above the lowest.", "In our tests r²SCAN made most magnetic metals' net moments too large, a few by over half. A weak moment can be several times too large, and even a large one may not be real.", "The moment on Ce is the spin alone, without the orbital moment, which opposes the spin and is usually larger."], "caution": "Some of these results are doubtful; see the notes after them.", "structure": {"cell": {"a": 3.717, "c": 21.616}, "sites": [["Ce", "2a", 0, 0, 0], ["Ce", "4e", 0, 0, 0.3808], ["Mn", "4d", 0, 0.5, 0.25], ["P", "4e", 0, 0, 0.1896], ["N", "2b", 0, 0, 0.5], ["N", "4e", 0, 0, 0.11]], "relaxed_in": "r²SCAN", "starting_structure": "a calculated one, made by putting other elements into a structure from the Materials Project or the Crystallography Open Database and relaxing it with the learned potential PET-OMat"}, "values": {"magnetic_order": "ferrimagnetic", "kind_of_order_is_decided_in_this_method": false, "net_moment_μB_per_formula_unit": 1.12, "magnetisation_T": 0.088, "site_moments_μB": {"Ce1": -0.71, "Ce2": -0.84, "Mn": 1.9, "P": -0.04, "N1": 0.05}, "spin_polarisation_at_fermi_level_percent": -79, "list_of_orders": [{"order": "the ground state's order (spins opposed in none of the Mn–Mn pairs at 2.63 Å, none of the Ce1–Ce2 pairs at 3.67 Å, all of the Ce2–Mn pairs at 3.40 Å and all of the Ce1–Mn pairs at 5.72 Å)", "energy_meV_per_magnetic_atom": -11.9}, {"order": "spins opposed in none of the Mn–Mn pairs at 2.63 Å, all of the Ce1–Ce2 pairs at 3.67 Å, all of the Ce2–Mn pairs at 3.40 Å and none of the Ce1–Mn pairs at 5.72 Å", "energy_meV_per_magnetic_atom": -9.5}, {"order": "spins opposed in none of the Mn–Mn pairs at 2.63 Å, half of the Ce1–Ce2 pairs at 3.67 Å, half of the Ce2–Mn pairs at 3.40 Å and none of the Ce1–Mn pairs at 5.72 Å", "energy_meV_per_magnetic_atom": -2.5}, {"order": "parallel spins", "energy_meV_per_magnetic_atom": 0}, {"order": "spins opposed in all of the Mn–Mn pairs at 2.63 Å, none of the Ce1–Ce2 pairs at 3.67 Å, half of the Ce2–Mn pairs at 3.40 Å and half of the Ce1–Mn pairs at 5.72 Å (2.3 μB on Mn)", "energy_meV_per_magnetic_atom": 85}]}, "ground_state": {"method": "r²SCAN", "program": "dft", "energy_above_hull_meV_per_atom": 53}, "notes_on_the_results": {"notes": ["By their coarse meshes of k-points, the list's energies can be several meV off.", "The polarisation is averaged over about 0.1 eV, and is negative since it favours the minority spin.", "The magnetic order is undecided, since the lowest states are too close to rank with confidence. One of them has a net moment of 2.9 μB per formula unit, and the values are for another. Spins are parallel out to 2.63 Å, and opposed in all of the Ce2–Mn pairs at 3.38 Å and in none of the Ce1–Ce2 pairs at 3.68 Å.", "This is the lowest state found from 24 collinear starts. The list's distances and energies, per Ce or Mn atom, are from rougher runs with fewer k-points, on the structure relaxed from parallel spins. With the two compared states relaxed and with the full k-points, this state lies 13.1 meV per Ce or Mn atom below parallel spins. The list leaves out further states, from +1.5 up."]}}